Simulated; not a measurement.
{"formula": "Y4Ag3In", "space_group": "R-3m", "property": "electric field gradients and quadrupole couplings", "method": {"name": "r²SCAN", "program": "dft", "known_error": "In our tests on 74 crystals, 83 quadrupole couplings of various elements lay typically 10% from the measured ones, and within 25% four times in five, though small ones can be far off."}, "notes": ["The gradients are for atoms at rest. Vzz is the tensor's principal value of largest size. A coupling is the size of eQVzz/h, for the isotope's tabulated quadrupole moment Q (Stone, IAEA, INDC(NDS)-0833, 2021). A site's number counts its element's sites in the structure's order.", "Spin–orbit coupling is left out, which can move the gradients at and beside In. In our tests it moved some heavy elements' by next to nothing, and Bi's in Bi₂Se₃ by over half."], "caution": "Some of these results are doubtful; see the notes after them.", "values": {"sites": {"Y1": {"Vzz_1e21_V_per_m2": 0.19, "asymmetry": 0.0}, "Y2": {"Vzz_1e21_V_per_m2": -0.93, "asymmetry": 0.0}, "Ag1": {"Vzz_1e21_V_per_m2": 1.2, "asymmetry": 0.0}, "Ag2": {"Vzz_1e21_V_per_m2": -0.15, "asymmetry": 0.0}, "In": {"Vzz_1e21_V_per_m2": -2.26, "asymmetry": 0.0, "Vzz_axis": "along c (towards a neighbouring Y)", "isotope": "115In", "quadrupole_coupling_size_MHz": 42.2, "highest_NQR_line_MHz": 7.04}}}, "structure": {"cell": {"a": 5.183, "c": 25.375}, "sites": [["Y", "6c", 0, 0, 0.1217], ["Y", "6c", 0, 0, 0.372], ["Ag", "3a", 0, 0, 0], ["Ag", "6c", 0, 0, 0.2478], ["In", "3b", 0, 0, 0.5]], "relaxed_in": "r²SCAN", "starting_structure": "a calculated one from the Alexandria database"}, "ground_state": {"method": "r²SCAN", "program": "dft", "energy_above_hull_meV_per_atom": 7, "magnetic_order": "none"}, "notes_on_the_results": {"notes": ["By Löwdin's projections, In's p orbital along the axis of Vzz holds 0.98 electrons, and the two across it 0.95 each on average. These counts move charge from anions to cations, so they compare only between sites with like neighbours, and to about 0.03 electron. In our tests an imbalance of under 0.2 electron followed the gradient poorly.", "At Y1, Y2, Ag1 and Ag2, a coarser mesh of k-points may change the gradient by up to a quarter, or by 0.04 × 10²¹ V/m² where it is small."]}, "run_times": {"this_property": ["r²SCAN single point with electric field gradients (8 atoms, 2,048 k-points): 13 s on 16 vCPUs (AMD EPYC).", "r²SCAN single point with electric field gradients (8 atoms, 864 k-points): 22 s on 4 vCPUs (AMD EPYC).", "r²SCAN single point (8 atoms, 500 k-points): 24 s on 4 vCPUs (AMD EPYC).", "Together these used 6.5 vCPU-minutes."]}}